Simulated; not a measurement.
{"formula": "K2Hf2O5", "space_group": "Pnna", "property": "orbital make-up of the electronic states", "method": {"name": "r²SCAN, with Löwdin's projections of the states", "program": "our DFT code", "known_error": "In our tests on 61 crystals, our DFT code and VASP agreed within 0.05 eV on a centre and 1 point on a share nine times in ten, but another choice of orbitals often changes a share by 10 to 60% of itself, and typically moves a centre by 0.1 eV, or by 0.3 for an early metal's d and 0.7 for a metal's p."}, "notes": ["Our DFT code projects the states on free atoms' orbitals, made orthogonal by Löwdin's method, and our own script averages over energy, so counts and shares are approximate.", "A shell's centre is the mean energy of the middle 80% of its filled states, over all its element's atoms, and its marks are the means around their 10% and 90% points. Its count includes its share of the bonds, so a formally empty shell has one too.", "What a shell has below the lowest energy that is counted, as in the 2s bands of N, O and F, is left out, so its count can be short.", "Energies are from the valence-band top, and states are counted down to −12 eV, or −17 for K 3p. A shell may have gaps between its marks, so its centre is a mean and needn't be a level. Weight in a distant band can pull a mark far out, and the centre too.", "The shares of the highest filled and the lowest empty state are means over any states that are degenerate with them. Those within 0.3 eV can differ, since a flatter band nearby can outweigh that state.", "The rest of the states lies in shells that aren't named, such as most elements' outer s, or in no orbital, as between the atoms. Most metals' empty p shells aren't projected on, so their neighbours' counts and shares take in part of that weight.", "These states are calculated without spin–orbit coupling, which would split Hf 5d.", "The remaining notes are on the crystal's structure and ground state.", "The gap in r²SCAN is typically 20 to 30% too narrow, by our tests."], "values": {"filled_shells": {"K 3p": {"electrons_per_atom": 6.0, "centre_eV": -11.95, "lower_mark_eV": -12.4, "upper_mark_eV": -11.7}, "Hf 5d": {"electrons_per_atom": 1.7, "centre_eV": -2.61, "lower_mark_eV": -3.6, "upper_mark_eV": -1.2}, "O 2p": {"electrons_per_atom": 5.0, "centre_eV": -1.62, "lower_mark_eV": -3.3, "upper_mark_eV": -0.2}}, "shares_within_0.3_eV_of_the_valence_band_top_percent": {"O 2p": 95, "Hf 5d": 2, "the rest": 3}, "shares_within_0.3_eV_of_the_conduction_band_bottom_percent": {"Hf 5d": 82, "O 2p": 9, "the rest": 9}, "shares_of_the_highest_filled_state_percent": {"O 2p": 96, "Hf 5d": 1, "the rest": 3}, "shares_of_the_lowest_empty_state_percent": {"Hf 5d": 84, "O 2p": 8, "the rest": 8}}, "structure": {"cell": {"a": 5.812, "b": 10.7, "c": 8.692}, "sites": [["K", "8e", 0.0678, 0.1668, 0.0751], ["Hf", "8e", 0.0324, 0.0763, 0.6598], ["O", "4c", 0.25, 0, 0.2456], ["O", "4c", 0.25, 0, 0.8245], ["O", "4d", 0.4932, 0.25, 0.25], ["O", "8e", 0.1276, 0.6066, 0.9493]], "relaxed_in": "r²SCAN", "starting_structure": "a calculated one from the Materials Project"}, "ground_state": {"method": "r²SCAN", "program": "our DFT code", "energy_above_hull_meV_per_atom": 5, "magnetic_order": "none"}, "notes_on_the_results": {"notes": ["The highest energy at which K 3p holds most of the states is −11.56 eV, and the next band begins 1.80 eV above that."]}, "run_times": {"this_property": ["Our DFT code, r²SCAN single point with density of states (36 atoms, 45 k-points, 420-point k-mesh for the density of states): 1.8 min on 16 vCPUs (AMD EPYC)."]}}